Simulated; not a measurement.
{"property": "core-level binding energies and their shifts (XPS)", "surface": "bare NiSi(010), in the setting Pnma, whose b is the shortest axis", "species": "SiHCl3 (trichlorosilane), adsorbed whole. 2 of its Cl are each bonded to 1 Ni of the surface; its Si is bonded to 1 Si of the surface.", "structure_from": "r²SCAN+rVV10 in our DFT code relaxed it, after a search with a learned potential. It's the lowest structure found in which the adsorbate stays whole, but the search also met a lower product of a reaction. In that functional it lies at -1.48 eV from the clean slab and the free adsorbate.", "series": ["Core levels after adsorption of the chlorosilanes on bare NiSi(010), in the setting Pnma, whose b is the shortest axis, changing the number of Cl", "Core levels after adsorption of SiHCl3 on bare silicides and aluminides, changing the compound"], "slab": "The slab was cut from the bulk crystal, with 5 atomic layers. The lowest 2 are held at the bulk's places. Here its cell has 40 Ni, 41 Si, H and 3 Cl in all, on 1.13 nm², which makes 0.89 of the added species per nm². This five-layer slab takes a (1×2) distortion of up to 0.5 Å, which is calculated and not a measured one, and an adsorbate can change it. The clean face is metastable, as a rearranged form of a slab of 80 atoms lies about 0.1 eV lower in r²SCAN+rVV10.", "definition": "A binding energy is the energy that takes one electron out of that atom's core shell, with the other electrons relaxed and the nuclei held, as in the main line of an X-ray photoelectron spectrum (XPS). It counts from the Fermi level. For a shift from a gas, the clean face's work function is added. A shift is this line less the other, so that a positive one is a higher binding energy. Its initial-state part is the change in the depth of the shell's Kohn–Sham level without a hole, and its final-state part is the rest, which is negative where the hole is better screened. Satellites, multiplets and vibrations are left out.", "method": "Plane-wave PAW DFT in VASP 6.6.1, in r²SCAN, RPBE and PBEsol, all on that one structure, with a cutoff of 450 eV, real-space projectors, Gaussian smearing of 0.15 eV, a shifted 3×3 mesh, and the Coulomb kernel cut off across the vacuum. The PAW files are Ni, Si_GW, H and Cl_GW. Each energy is the difference of two self-consistent total energies, with and without the hole (ΔSCF). The hole is spherical and has no spin, and the rest of the core is frozen. The runs have no spin. The electron goes to the Fermi level. Our own classical correction, for a charge and its mirror image with the calculated dipole, takes out the repulsion of the hole's periodic images. Charges are Bader's, from critic2, and count the hole's own. They're only a rough guide to a shift, since a hole makes its atom's basin swell, and the border between two atoms of one element moves easily. So a species' gain of Bader electrons overstates what the hole draws from the slab, most of all where its atom is bonded to the surface. A bond here is a distance within about 0.4 Å of the sum of two covalent radii.", "scale": "The calculation gives only differences, so each functional is made to match one measured line of each element, which no shift depends on: Si 2p3/2 at 107.1 eV in SiH4 gas (our estimate from the 107.3 eV that Ozaki et al., 2016 give for Si 2p, which we take for the doublet's centre); Cl 2p3/2 at 207.39 eV in HCl gas (as given by Beach, 1985); Ni 2p3/2 at 852.8 eV from the Fermi level in NiAl (as given by Hsu et al., 1988).", "known_errors": "Our lab check was on faces of metals, clean and with atoms or small molecules. r²SCAN missed 19 measured shifts of the substrate's own top atoms by 0.07 eV on average, or 20% of their mean size (RPBE by 0.06 eV and PBEsol by 0.06 eV), and by 0.1 at most, and had the right sign in 15 of the 15 of 0.2 eV or more. It missed 34 binding energies by 0.20 eV on average, or 0.05% (RPBE by 0.26 eV and PBEsol by 0.27 eV), and by 0.7 at most. In a change of those from one species or surface to another it missed by 0.29 eV, or 23% of the changes' mean size. That met our own marks. It had no case like this one, with such a species on this sort of substrate, so these values' errors may be larger. The scale of Ni is set in a metallic crystal, and carries over to other materials less well. On such scales r²SCAN's binding energies of gases were off from measurements by -0.1 to +0.1 eV for Sn, -1.2 to -0.3 eV for Ti, -1.1 to -0.3 eV for Cr, +0.3 to +0.4 eV for Fe and +0.2 to +0.9 eV for Co (at most 0.3%), and no other element was tested. A distance between such a line and another element's has that error too, and shifts between like compounds should be surer. On the molecules by which we chose the PAW files, r²SCAN's shifts differed on average from those of all-electron PySCF, whose whole core relaxes, by 0.18 eV for Si (7%; 6 molecules; 0.11 eV in the final-state part alone), 0.09 eV for Cl (3%; 7 molecules; 0.03 eV in the final-state part alone) and 0.08 eV for Ni (8%; 3 molecules; 0.23 eV in the final-state part alone). In tests on Al, Cu or Ru, a line moved by 0.02 eV on average and 0.07 at most with the holes twice as far apart, at the same coverage (6 holes, in PBEsol); by 0.01 eV on average and 0.02 at most with a finer k-mesh (6 holes, in PBEsol); by 0.04 eV on average and 0.14 at most with a cutoff of 600 eV and exact projectors (6 holes, in r²SCAN). At the top of a tall species the holes' distance moved one by 0.11 eV. No thicker slab of a metal was tested. No shift of a surface species from a free molecule was checked against measurements, and such a one also has the error of the face's vacuum level. The lines are for this coverage, and include the field of the species in the other cells. In three PBEsol tests outside metals, a quarter of the coverage moved a line by 0.14 to 0.37 eV, or 14 to 27% of the species' change to the vacuum level. A line also depends on its structure: bonds 0.02 Å shorter moved one molecule's Hf 4f by 0.22 eV.", "substrate": {"about": "Its own lines are of a hole in a supercell of 96 atoms of the bulk crystal, at the slab's calculated lattice. The scales' crystals have lattices of their own, so even a pure metal's line can differ a little from the one that sets its scale.", "binding_energy_eV": {"Ni 2p3/2": {"r²SCAN": 853.74, "RPBE": 853.68, "PBEsol": 853.66}, "Si 2p3/2": {"r²SCAN": 99.57, "RPBE": 99.68, "PBEsol": 99.77}}, "clean_face's_work_function_eV": {"r²SCAN": 4.72, "RPBE": 4.54, "PBEsol": 4.73}, "work_function_with_the_species_in_r²SCAN_eV": 5.08}, "lines": [{"line": "Si 2p3/2", "atom": "Si1", "which_is": "Si in SiHCl3, bonded to H and 3 Cl, and to Si of the surface", "atoms_like_it_with_itself": 1, "bond_lengths_ang": {"H": [1.66], "Cl": [2.06, 2.3, 2.34], "surface Si": [2.38]}, "height_over_the_clean_face's_outermost_heavy_atom_ang": 2.0, "binding_energy_eV": {"r²SCAN": 101.29, "RPBE": 101.21, "PBEsol": 101.24}, "shifts": [{"from": "the substrate's own line", "eV": {"r²SCAN": 1.72, "RPBE": 1.54, "PBEsol": 1.48}, "initial-state_part_in_r²SCAN_eV": 1.48, "final-state_part_in_r²SCAN_eV": 0.24}, {"from": "free SiHCl3's Si bonded to H and 3 Cl", "eV": {"r²SCAN": -3.54, "RPBE": -3.57, "PBEsol": -3.41}, "initial-state_part_in_r²SCAN_eV": -0.2, "final-state_part_in_r²SCAN_eV": -3.34}], "in_r²SCAN": {"bader_charge_without_and_with_the_hole_e": [1.71, 0.81], "species'_gain_of_bader_electrons_with_the_hole": 1.01, "correction_for_the_hole's_images_already_included_eV": 0.0}}, {"line": "Cl 2p3/2", "atom": "Cl2", "which_is": "Cl in SiHCl3, bonded to Si, and to Ni of the surface", "atoms_like_it_with_itself": 2, "bond_lengths_ang": {"Si": [2.3], "surface Ni": [2.33]}, "height_over_the_clean_face's_outermost_heavy_atom_ang": 2.2, "binding_energy_eV": {"r²SCAN": 198.54, "RPBE": 198.55, "PBEsol": 198.58}, "shifts": [{"from": "free SiHCl3's Cl bonded to Si", "eV": {"r²SCAN": -3.34, "RPBE": -3.42, "PBEsol": -3.28}, "initial-state_part_in_r²SCAN_eV": -0.37, "final-state_part_in_r²SCAN_eV": -2.97}], "in_r²SCAN": {"bader_charge_without_and_with_the_hole_e": [-0.66, -0.06], "species'_gain_of_bader_electrons_with_the_hole": 0.59, "range_of_the_like_atoms'_initial-state_shifts_from_this_one_eV": [0.0, 0.08], "correction_for_the_hole's_images_already_included_eV": -0.02}}, {"line": "Cl 2p3/2", "atom": "Cl3", "which_is": "Cl in SiHCl3, bonded to Si", "atoms_like_it_with_itself": 1, "bond_lengths_ang": {"Si": [2.06]}, "height_over_the_clean_face's_outermost_heavy_atom_ang": 4.0, "binding_energy_eV": {"r²SCAN": 199.22, "RPBE": 199.2, "PBEsol": 199.18}, "shifts": [{"from": "free SiHCl3's Cl bonded to Si", "eV": {"r²SCAN": -2.67, "RPBE": -2.77, "PBEsol": -2.68}, "initial-state_part_in_r²SCAN_eV": -0.41, "final-state_part_in_r²SCAN_eV": -2.26}], "in_r²SCAN": {"bader_charge_without_and_with_the_hole_e": [-0.72, -0.05], "species'_gain_of_bader_electrons_with_the_hole": 0.71, "correction_for_the_hole's_images_already_included_eV": -0.12}}, {"line": "Ni 2p3/2", "atom": "Ni4", "which_is": "surface Ni bonded to 4 Si, and to Cl of the species", "atoms_like_it_with_itself": 2, "bond_lengths_ang": {"Si": [2.24, 2.25, 2.31, 2.38], "species Cl": [2.33]}, "height_over_the_clean_face's_outermost_heavy_atom_ang": 0.1, "binding_energy_eV": {"r²SCAN": 852.88, "RPBE": 852.84, "PBEsol": 852.85}, "shifts": [{"from": "the substrate's own line", "eV": {"r²SCAN": -0.86, "RPBE": -0.84, "PBEsol": -0.82}, "initial-state_part_in_r²SCAN_eV": -0.81, "final-state_part_in_r²SCAN_eV": -0.05}], "in_r²SCAN": {"bader_charge_without_and_with_the_hole_e": [-0.31, 0.05], "range_of_the_like_atoms'_initial-state_shifts_from_this_one_eV": [0.0, 0.09], "correction_for_the_hole's_images_already_included_eV": 0.0}}, {"line": "Si 2p3/2", "atom": "Si5", "which_is": "surface Si bonded to 4 Ni and Si, and to Si of the species", "atoms_like_it_with_itself": 1, "bond_lengths_ang": {"Ni": [2.28, 2.38, 2.41, 2.44], "Si": [2.49], "species Si": [2.38]}, "height_over_the_clean_face's_outermost_heavy_atom_ang": 0.1, "binding_energy_eV": {"r²SCAN": 99.18, "RPBE": 99.29, "PBEsol": 99.41}, "shifts": [{"from": "the substrate's own line", "eV": {"r²SCAN": -0.38, "RPBE": -0.38, "PBEsol": -0.35}, "initial-state_part_in_r²SCAN_eV": -0.4, "final-state_part_in_r²SCAN_eV": 0.02}], "in_r²SCAN": {"bader_charge_without_and_with_the_hole_e": [0.4, -0.65], "correction_for_the_hole's_images_already_included_eV": 0.0}}], "agreement_of_the_functionals": {"shifts_whose_sign_they_agree_on": 6, "shifts_whose_sign_they_disagree_on": 0, "their_mean_span": "0.12 eV, or 6% of the shifts' mean size"}, "clean_face's_top_atoms'_binding_energies_in_r²SCAN_eV": ["Si bonded to 4 Ni and Si, 0.0 Å deep: 98.99", "Ni bonded to 4 Si, 0.0 Å deep: 852.90", "Si bonded to 5 Ni, 0.0 Å deep: 99.49", "Ni bonded to 5 Si, 0.1 Å deep: 852.82", "Ni bonded to 6 Si, 1.4 Å deep: 853.49", "Si bonded to 6 Ni and Si, 1.7 Å deep: 99.35", "Ni bonded to 6 Si, 2.0 Å deep: 853.55"], "structure": {"about": "In Å, with z along the outward normal. The atoms with lines are numbered, and the rest of the species and the slab's nearest atoms follow.", "cell_ang": [[10.179, 0.0, 0.0], [0.0, 11.095, 0.0], [0.0, 0.0, 21.0]], "atoms": ["Si1 0.00 0.00 0.00", "Cl2 1.61 1.63 0.23", "Cl3 -0.62 0.32 1.94", "Ni4 2.19 2.44 -1.88", "Si5 -1.09 0.93 -1.90", "H 1.30 -0.89 -0.52", "Cl -0.94 -2.14 0.08", "Si 1.39 -1.68 -2.05", "Si 3.94 1.07 -2.18", "Si 3.16 3.42 -3.65", "Ni -0.32 -3.15 -1.87", "Ni -2.79 2.45 -2.00", "Si 0.73 1.60 -3.45", "Ni -2.69 -0.08 -3.35", "Si 1.50 4.71 -2.07", "Ni -0.16 -0.63 -3.48", "Ni -0.30 3.23 -2.14", "Ni 4.87 3.18 -2.18", "Ni 2.36 -0.05 -3.47", "Si -1.86 3.43 -3.74", "Si -1.11 0.49 -5.24", "Ni 2.29 2.00 -5.27", "Ni -2.82 -3.91 -2.15", "Si -3.68 -1.72 -2.06", "Ni 2.29 -3.86 -2.15", "Si -4.24 1.58 -3.47"]}, "run_times": ["the ground state of a slab in VASP, in PBEsol and then RPBE and then r²SCAN (85 atoms): 863 s on 16 vCPUs (Intel Xeon).", "a core hole of a slab in VASP, in PBEsol and then RPBE and then r²SCAN, 5 runs (85 atoms): 1,070 to 1,945 s each on 16 vCPUs (AMD EPYC, Intel Xeon)."]}